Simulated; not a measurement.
{"formula": "Ag5Ga2", "space_group": "C2/c", "property": "relaxed structure and formation energy", "method": {"name": "r²SCAN", "program": "dft", "known_error": "On alloys and other crystals with few anions or none in our tests, it missed measured formation enthalpies by 0.05 eV per atom and volumes by 1.5% on average. Its competing phases and elements may have used any of our builds. Put on one zero, their energies agreed within 0.13 meV per atom in nine of ten, but about one magnetic run in fifty ended in another state."}, "notes": ["A learned potential took the relaxation's first steps, and DFT finished it. No distortion of lower symmetry was looked for, except any that an order of spins or orbitals brings, so the crystal may be unstable against one.", "The hull is built from a list of measured and predicted phases of these elements, in the same method. Most of those were relaxed by a learned potential and then loosely by DFT, which in a few left the potential's cell as it was.", "In our tests the cohesive energies of 22 transition metals missed by 0.4 eV per atom on average, and a compound carries its elements' errors in proportion.", "The states at the Fermi level are averaged over about 0.1 eV.", "A label such as Ag1 counts that element's sites, in the structure's order.", "The formation energy is relative to fcc Ag and α-Ga.", "Our list of phases has no other structure of this formula, so none was compared."], "values": {"formation_energy_eV_per_atom": 0.01, "energy_above_hull_meV_per_atom": 24, "cohesive_energy_eV_per_atom": 2.85, "band_gap_eV": 0.0, "states_at_fermi_level_per_eV_per_atom": 0.26, "unenhanced_sommerfeld_coefficient_mJ_per_K2_per_mol_of_atoms": 0.62, "density_g_per_cm3": 9.52, "volume_Å3_per_atom": 16.92, "magnetic_order": "none", "dimensions_of_bonding": 3, "is_polar": false, "nearest_neighbours_Å": {"Ag–Ga": 2.79}, "neighbours": {"Ag1": "6 Ga (2 at 2.80, 2 at 2.87 and 2 at 3.01 Å) and 6 Ag (2 at 2.86, 2 at 2.87 and 2 at 2.89 Å) [anticuboctahedron]", "Ag2": "4 Ga (1 at 2.79, 1 at 2.84 and 2 at 2.87 Å) and 8 Ag at 2.87 to 3.00 Å [anticuboctahedron]", "Ag3": "3 Ga (1 at 2.79, 1 at 2.84 and 1 at 2.87 Å) and 9 Ag at 2.86 to 2.97 Å [anticuboctahedron]", "Ga": "10 Ag at 2.79 to 3.01 Å and 2 Ga at 2.93 and 3.03 Å [anticuboctahedron]"}, "lowest_mixture_of_other_formulas": [{"formula": "Ag3Ga", "space_group": "R3", "share_of_atoms": 0.952, "formation_energy_eV_per_atom": -0.014, "structure_is_by_analogy": true}, {"formula": "Ga", "share_of_atoms": 0.048}], "energy_above_that_mixture_meV_per_atom": 24}, "structure": {"cell": {"a": 12.774, "b": 5.037, "c": 7.391, "beta": 95.05}, "sites": [["Ag", "4e", 0, 0.1865, 0.25], ["Ag", "8f", 0.137, 0.1704, 0.9597], ["Ag", "8f", 0.2159, 0.3369, 0.3199], ["Ga", "8f", 0.0761, 0.3292, 0.6041]], "relaxed_in": "r²SCAN", "before_relaxation": {"source": "a calculated one from the Alexandria database", "space_group": "C2/c", "cell": {"a": 12.955, "b": 5.142, "c": 7.396, "beta": 94.08}, "sites": [["Ag", "4e", 0, 0.1895, 0.25], ["Ag", "8f", 0.1373, 0.1664, 0.9594], ["Ag", "8f", 0.2145, 0.3423, 0.319], ["Ga", "8f", 0.0772, 0.3233, 0.6057]]}}, "notes_on_the_results": {"notes": ["The relaxed crystal is itself among the listed phases, one from Alexandria.", "No lower state came from starting with parallel spins.", "Its electrons could fill whole bands, but these overlap the next by at least 1.86 eV."]}, "run_times": {"relaxation_and_ground_state": ["The learned potential PET-MAD, first guess at the structure, which DFT may not use (14 atoms): 16 s on 4 vCPUs (AMD EPYC).", "r²SCAN single point, 2 runs (14 atoms): 21 s (45 k-points, spin-polarised) and 25 s (162 k-points, light settings) on 4 vCPUs.", "r²SCAN single point, 3 runs (14 atoms): from 14 s (162 k-points, spin-polarised, light settings) to 18 s (400 k-points) on 16 vCPUs (AMD EPYC), summing to 48 s.", "r²SCAN relaxation, 2 runs (14 atoms): 17 s (162 k-points, 6 steps) and 26 s (400 k-points, 4 steps) on 16 vCPUs (AMD EPYC).", "r²SCAN single point with band energies (14 atoms, 225 k-points, bands at 282 k-points): 30 s on 16 vCPUs (AMD EPYC).", "Together these used 36 vCPU-minutes."]}}